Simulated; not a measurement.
{"formula": "CuPd2Cl6", "space_group": "C2/c", "property": "relaxed structure and formation energy", "method": {"name": "r²SCAN+U+rVV10 (U = 3 eV on Cu)", "program": "dft", "known_error": "On oxides, oxysalts and halides of mono- and divalent Cu in our tests, each left out of the fit of its elements' energies, it missed measured formation enthalpies by 0.02 eV per atom on average. Its competing phases and elements may have used any of our builds. Put on one zero, their energies agreed within 0.13 meV per atom in nine of ten, but about one magnetic run in fifty ended in another state."}, "notes": ["The hull is built from a list of measured and predicted phases of these elements, in the same method. Most of those were relaxed by a learned potential and then loosely by DFT, which in a few left the potential's cell as it was.", "The energies of the metals with a U, and of O₂, F₂ and Cl₂, each have a shift that is fitted to measured formation enthalpies.", "A label such as Cl1 counts that element's sites, in the structure's order.", "The formation energy is relative to Cu's fitted energy, fcc Pd (ferromagnetic in r²SCAN+rVV10, unlike the real metal; the moments lower that metal by about 10 meV per Pd atom) and Cl₂'s fitted energy.", "Our list of phases has no other structure of this formula, so none was compared.", "In our tests on five chlorides and bromides, the gap in r²SCAN with a U was up to 1.5 eV too narrow.", "r²SCAN+U+rVV10 can choose the wrong magnetic order, or give one to a crystal that really has none.", "Where Cu is beyond divalent, the gap and the moments can be false: r²SCAN with a U gave both to LaCuO₃, whose films are paramagnetic metals (Wang et al., arXiv:2504.07369, 2025)."], "caution": "Some of these results are doubtful; see the notes after them.", "values": {"formation_energy_eV_per_atom": -0.616, "energy_above_hull_meV_per_atom": 60, "band_gap_eV": 0.55, "gap_is_direct": false, "least_direct_gap_eV": 0.64, "density_g_per_cm3": 4.03, "volume_Å3_per_atom": 22.37, "magnetic_order": "antiferromagnetic", "kind_of_order_is_decided_in_this_method": true, "net_moment_μB_per_formula_unit": 0.0, "dimensions_of_bonding": 3, "is_polar": false, "nearest_neighbours_Å": {"Cu–Cl": 2.27, "Pd–Cl": 2.3}, "neighbours": {"Cu": "6 Cl (2 at 2.27, 2 at 2.28 and 2 at 3.24 Å)", "Pd": "6 Cl (4 at 2.30 to 2.33 and 2 at 3.30 to 3.39 Å) [PdCl₄ square, angles 86 to 92°]", "Cl1": "2 Pd at 2.31 and 2.33 Å (94° apart) and 1 Cu at 3.24 Å", "Cl2": "1 Cu at 2.27 Å and 1 Pd at 2.31 Å (Cu–Cl–Pd 126°)", "Cl3": "1 Cu at 2.28 Å and 2 Pd at 2.30 and 3.30 Å"}, "shortest_distances_of_other_pairs_Å": {"Pd–Pd": 3.39, "Cu–Pd": 3.53}, "lowest_mixture_of_other_formulas": [{"formula": "PdCl2", "space_group": "P2_1/c", "share_of_atoms": 0.667, "formation_energy_eV_per_atom": -0.637, "structure_is_from": "the Materials Project"}, {"formula": "CuCl2", "space_group": "C2/m", "share_of_atoms": 0.333, "formation_energy_eV_per_atom": -0.754, "structure_is_from": "the Materials Project"}], "energy_above_that_mixture_meV_per_atom": 60}, "structure": {"cell": {"a": 7.487, "b": 10.779, "c": 10.106, "beta": 99.11}, "sites": [["Cu", "4e", 0, 0.0477, 0.25], ["Pd", "8f", 0.1, 0.3916, 0.1087], ["Cl", "8f", 0.0969, 0.3942, 0.594], ["Cl", "8f", 0.1066, 0.1777, 0.1038], ["Cl", "8f", 0.1947, 0.1006, 0.6967]], "relaxed_in": "r²SCAN+U+rVV10 (U = 3 eV on Cu)", "before_relaxation": {"source": "a calculated one from the Alexandria database", "space_group": "C2/c", "cell": {"a": 8.059, "b": 11.251, "c": 10.898, "beta": 100.34}, "sites": [["Cu", "4e", 0, 0.0803, 0.25], ["Pd", "8f", 0.1089, 0.4097, 0.1136], ["Cl", "8f", 0.0924, 0.3871, 0.5684], ["Cl", "8f", 0.1331, 0.2059, 0.1348], ["Cl", "8f", 0.1873, 0.0629, 0.7096]]}}, "notes_on_the_results": {"notes": ["DFT reaches this structure both by itself and after a learned potential has taken the relaxation's first steps. No distortion of lower symmetry was looked for, except any that an order of spins or orbitals brings, so the crystal may be unstable against one.", "The crystal's relaxation moved far from the starting structure.", "Through its 6 Cl, Cu shares edges with 2 Pd, and corners with 8 Pd. Through its 6 Cl, Pd shares edges with 1 Cu and 3 Pd, and corners with 4 Cu.", "Occupations of the d shells' natural orbitals, out of 1 for each spin, with U = 3 eV on Cu: Cu, majority 1.00 × 2, 0.99 × 3 and minority 1.00 × 2, 0.99 × 2, 0.57.", "The electrons with a U may settle in several states, and this is the lowest that a search found in this cell.", "The band gap is indirect, from the zone-boundary point k = (0, 1, 0) to the zone-boundary point k = (0.5, 0.5, 0). The least direct gap lies at the zone-boundary point k = (0.5, 0.5, −0.5). Here k is in the reciprocal axes of the conventional cell."]}, "run_times": {"relaxation_and_ground_state": ["The learned potential PET-MAD, first guess at the structure, which DFT may not use (18 atoms): 7 s on 4 vCPUs (AMD EPYC).", "r²SCAN+U+rVV10 single point, 27 runs (spin-polarised): from 5 s (18 atoms, 24 k-points) to 65 s (36 atoms, 24 k-points, light settings) on 16 vCPUs, summing to 12 min.", "r²SCAN+U+rVV10 single point, 3 runs (18 atoms, light settings): from 17 s (30 k-points) to 38 s (18 k-points, spin-polarised) on 4 vCPUs (Intel Xeon), summing to 87 s.", "r²SCAN+U+rVV10 search for the lowest filling of the orbitals, 3 runs (18 atoms, spin-polarised, light settings): from 60 s (8 k-points) to 2.9 min (9 k-points) on 4 vCPUs (Intel Xeon), summing to 5.8 min.", "r²SCAN+U+rVV10 relaxation, 3 runs (18 atoms, spin-polarised): from 6 s (24 k-points, 2 steps) to 42 s (48 k-points, 6 steps) on 16 vCPUs, summing to 76 s.", "r²SCAN+U+rVV10 single point with band energies, 3 runs (18 atoms, 96 k-points, spin-polarised): from 21 s (bands at 15 k-points) to 41 s (bands at 116 k-points) on 16 vCPUs (AMD EPYC), summing to 88 s.", "Together these used 4.3 vCPU-hours."]}}